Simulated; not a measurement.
{"formula": "ZrOS", "space_group": "P2_13", "property": "point defect", "of": {"defect": "interstitial H"}, "method": {"name": "r²SCAN supercell at one k-point, searched from several starting structures in PBEsol, corrected for its size, and set against HSE06's band edges", "program": "VASP 6.6.1, with our DFT code for the band edges and the permittivity, and pydefect 0.10.1 for the correction", "known_error": "Hydrogen's levels were 0.07 eV from measured ones on average in eight semiconductors, though in wide gaps it came out deep where a shallow state is also seen; formation energies were 0.5 eV off for Schottky and Frenkel pairs, nearly all in halides, and a like calculation of neutral oxygen vacancies was 0.8 eV off."}, "notes": ["Charges from +1 to −1 were calculated, in a supercell of 48 atoms whose images lie 9.9 Å apart. There, at one mean-value k-point, away from Γ, VASP relaxed eleven defect structures with PBEsol, and then, with r²SCAN, the best at each charge that the defect held. A relaxation stops, often at its first step in the second functional, once it is predicted to gain under 4 meV more in the first or 8 meV in the second, and that gain is counted. One that runs out of steps may have up to 50 meV left. The size correction (after Kumagai and Oba) uses a static permittivity of 16.9.", "Only its likeliest places were calculated, so a lower one may have been missed. Only the nearest neighbours are listed, so longer bonds may be left out. HSE06 often makes so wide a gap too narrow, by a few tenths of an eV or, in the widest, by over 2 eV, so levels may lie further from one edge or both than is given, and one just inside the true gap may be missed. The edges' error also passes into the formation energies of charged states, and of those with a shallow or localised carrier.", "The remaining notes are on the crystal's structure and ground state.", "The gap in r²SCAN is typically 20 to 30% too narrow, by our tests."], "caution": "Some of these results are doubtful; see the notes after them.", "structure": {"cell": {"a": 5.723}, "sites": [["Zr", "4a", 0.3213, 0.3213, 0.3213], ["O", "4a", 0.905, 0.905, 0.905], ["S", "4a", 0.5821, 0.5821, 0.5821]], "relaxed_in": "r²SCAN", "starting_structure": "a measured one from the Crystallography Open Database"}, "values": {"host_band_gap_eV": 3.54, "stable_charges": [1, -1], "transition_levels": [{"charges": "+1/-1", "above_valence_band_eV": 2.76, "below_conduction_band_eV": 0.78}], "formation_energy_with_fermi_level_at_valence_band_top_eV": {"+1": -0.37, "-1": 5.15}, "formation_energy_with_fermi_level_in_mid_gap_eV": 1.4, "growth_for_these_energies": {"favours_the_defect": "most", "chemical_potentials_from_elements_at_0_K_eV": {"H": -0.71}, "in_equilibrium_with": ["H₂ gas at 1000 K and 1 bar"]}}, "ground_state": {"method": "r²SCAN", "program": "our DFT code", "energy_above_hull_meV_per_atom": 0, "magnetic_order": "none"}, "notes_on_the_results": {"notes": ["Aligned by the mean electrostatic potential, HSE06's valence-band top lies 0.42 eV below r²SCAN's, and its conduction-band bottom 0.27 eV above r²SCAN's, whose gap is 2.85 eV with the supercell's settings. Unless it is said below, a deep level stays put while those edges move, so its depth changes by that edge's shift.", "The level (+1/−1) takes more than one electron at once (negative U), and there the charge 0 lies 0.56 eV higher with its electron self-trapped (and its self-interaction taken out).", "At a charge of +1, it has 1 O at 1.01 Å. At a charge of −1, it has 2 Zr at 1.85 to 1.94 Å, 1 O at 2.04 Å and 1 S at 2.11 Å.", "These further numbers aren't settled. The distortion that traps the electron costs 0.58 eV, so that its light would peak at 2.73 eV.", "With the Fermi level at the valence-band top, the formation energy is 2.95 eV at a charge of 0. By these runs that charge is never stable.", "H₂ is taken as no richer than at 1000 K and 1 bar, and all else is at 0 K. Steam and hydrogen's other gaseous compounds are counted only as solids at 0 K, so in a crystal that hydrogen reduces easily the true formation energy is higher. With the Fermi level less than 0.37 eV above the valence-band top its energy is below zero, so it would form until it had pushed the Fermi level back.", "The remaining notes are on the crystal's structure and ground state.", "An estimate puts this formula's other structure higher. It rests on a stored DFT result in our DFT code's r²SCAN+rVV10, shifted by a fit to the scale of our DFT code's r²SCAN. Only the shift depends on a structure that a learned potential relaxed."]}, "run_times": {"this_property": ["Our DFT code, r²SCAN single point (12 atoms, 54 k-points): 7 s on 4 vCPUs (AMD EPYC).", "Our DFT code, HSE06 single point with band energies (12 atoms, 54 k-points, bands at 3 k-points): 35 s on 16 vCPUs (AMD EPYC).", "Our DFT code, r²SCAN single point with band energies (12 atoms, 5×5×5 k-mesh, bands at 4 k-points): 8 s on 4 vCPUs (AMD EPYC).", "Our DFT code, r²SCAN DFPT Γ-point phonons, permittivity and Born charges with their ground state (12 atoms, 54 k-points, further k-points of its own for the field's response): 15 s on 16 vCPUs (AMD EPYC).", "pydefect, finite-size charge corrections, 14 runs: 2 to 3 s each on 4 vCPUs (Intel Xeon), summing to 32 s.", "Its runs, timed or not, include those on the perfect crystal, and any on an element, but not those behind its hull of competing phases."]}}